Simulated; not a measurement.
{"film": "amorphous Ga–Zn oxide (Ga:Zn = 1:2)", "defect": "an oxygen vacancy", "method": "Plane-wave PAW DFT in VASP 6.6.1, with the potentials In_d, Ga_d_GW, Zn, O and H, at 450 eV, in a periodic amorphous cell of about 72 metal atoms, made self-consistent at the one k-point (¼, ¼, ¼). Each run begins with a rough one in PBEsol, which in a charged cell gives a BRMIX warning, as it starts from neutral atoms. Every run is a single point at a structure that r²SCAN relaxed in our DFT code, in a cell that a learned potential had quenched. A defect's structure is a minimum from a search about one site. It needn't be the lowest there, nor its charge the stable one. The cell has one defect for about 100 O, and a uniform background cancels any charge. Its O are matched to the perfect film's by the least movement, which also names any vacant site, and a distance from the defect is from the nearest of that site and its H. r²SCAN and LAK are meta-GGAs, and HSE06 is a screened hybrid. A hyperfine coupling, as ESR or ENDOR sees it, is between the cell's one unpaired electron and a nucleus, with the atoms at rest, scalar relativity and no spin–orbit coupling. It has an isotropic (Fermi contact) part and a dipolar one, and its principal values include both. The core's polarisation is included for O, and left out for the metals. The nuclear g-factors are 5.586 for ¹H, −0.758 for ¹⁷O, 1.231 for ¹¹⁵In, 1.344 for ⁶⁹Ga and 0.350 for ⁶⁷Zn, from PySCF's table. An atom's spin is that within its own sphere, so the atoms' spins add up to less than one, and H's small sphere holds only about 37% of a neutral H atom's. The spread is the share of the atoms over which the spin lies, by the participation ratio of their spins' sizes. The pattern's standard deviation is that in field of all the ESR lines together, resolved splittings included, from the couplings of all the cell's In, Ga and H, taken as those isotopes, over all directions, at a g of 2 and in a much greater field. It isn't one line's width, and where one nucleus gives most of it, ESR may see separate lines. In, Ga and Zn count as bonded to O within 2.65, 2.35 and 2.5 Å, and to H within 2.45, 2.2 and 2.25, and H to O within 1.3.", "film's_making": "The film is modelled by 7 cubic, periodic and stoichiometric cells of 156 atoms, with no surface and no hydrogen of their own. A learned potential cooled each from a melt, at 30 K/ps from 1,900 to 700 K, at no pressure. Most compositions were cooled more slowly, but those like this one then tend to crystallise. 1 more of this film's cells was dropped for beginning to crystallise. r²SCAN relaxed the cells to zero pressure, though a cube keeps a shear stress of about 1 GPa, and aged them: it put a vacancy (neutral, and +2) or a proton at each O, or a hydride beside each metal atom, relaxed, undid that and relaxed again, and kept any form that was over 0.04 eV lower with no O–O or metal–metal bond. A wider search can still find lower ones. A sputtered or ALD film isn't made so, and its structure may differ.", "known_errors": "Such a form is almost never the stable one, and many sites have none. Of about 2,100, 99% lay over the mean of the two neighbouring charges in HSE06, and a neutral H atom by 1.7 to 3.2 eV. In eight small radicals in r²SCAN, each element's largest principal values were on average within 3% of those of PySCF with all electrons. In another, whose spin lies in a p orbital of O, r²SCAN's isotropic part there was 50% too large, and HSE06's 4%. At a Zn with spin in its d shell, the core's term that is left out can exceed the isotropic coupling. In six defects' cells in r²SCAN, four k-points moved the largest isotropic coupling by at most 3%, though in three the gap closed, so a larger cell, which wasn't tried, might not hold the electron so. LAK's and HSE06's values are at r²SCAN's structure, and would differ at their own. No second code has repeated a film.", "lab_check": "Against the largest principal values at ten nuclei, of interstitial Zn in ZnSe, H in CaF₂, muonium in MgO and the radicals ZnH, GaO and InO, HSE06's median miss was 5%, with eight within 30%, which passes our bars of 15% and three quarters. r²SCAN's was 5%, and LAK's 6%. But the only Ga and In among them, in GaO and InO, were 46 and 68% too small in HSE06, 30 and 44% in r²SCAN, and 10 and 12% in LAK. We found no measured coupling of a vacancy, or in a film.", "series": "Hyperfine couplings: oxygen vacancies in amorphous Ga–Zn oxide (Ga:Zn = 1:2)", "cell": {"name": "cell 1, site 108", "atoms_with_no_defect": "Ga24 Zn48 O84", "side_Å": 12.56, "film's_density_g/cm³": 5.14}, "charge": "+1", "metals_about_the_vacant_site_in_the_perfect_film": "GaZn2", "atoms_within_4_Å_of_the_defect_or_described_below,_by_their_numbers_in_this_cell,_xyz_in_Å": "the vacant site: 0.00 0.00 0.00; Ga 6: -1.59 -0.50 -0.33; Zn 24: 0.52 1.67 -0.76; Zn 52: 2.05 -0.76 -0.55; O 154: -1.86 0.66 1.26; O 112: 1.75 0.59 -1.88; O 80: -1.09 -2.01 -1.87; Ga 22: -0.79 0.52 2.82; O 127: -2.12 -2.04 0.59; O 131: -0.51 3.03 0.62; O 100: 2.09 2.33 0.28; O 110: 0.76 1.48 2.84; O 138: 1.90 -2.46 -1.31; O 147: -2.95 0.03 -1.65; O 139: -0.53 -1.34 3.08; Ga 12: -2.30 2.44 0.89; O 142: 3.47 -0.31 0.65; O 79: 1.47 -2.76 1.69; Zn 37: -0.58 -3.24 1.35; O 84: -0.20 2.96 -2.05; O 130: -0.57 0.52 -3.66; Ga 18: 1.22 0.08 -3.60; Zn 41: 1.15 3.14 1.82; Zn 36: -1.81 -0.92 -3.28; Ga 11: -4.57 -0.95 -1.88; Zn 65: -2.54 -3.09 -1.08", "electrons": "one more than O²⁻, OH⁻, H⁻ and H₂ need", "spin's_spread": {"r²SCAN": 0.046, "LAK": 0.047, "HSE06": 0.039}, "atom_with_the_most_spin_in_its_sphere": {"r²SCAN": "Ga 6", "LAK": "Ga 6", "HSE06": "Ga 6"}, "nuclei,_which_are_any_H_and_the_atoms_with_the_most_spin_or_contact_density": [{"nucleus": "⁶⁹Ga of atom 6", "neighbours": "O at 1.87, 1.96, 2.00 and 2.21 Å; nearest metal Zn at 2.86 Å", "from_the_defect_Å": 1.7, "in_the_perfect_film": "O at 1.81, 1.84, 1.92 and 1.94 Å; nearest metal Zn at 3.01 Å", "moved_from_there_Å": 0.32, "spin_in_s,_p_and_d": {"r²SCAN": "0.103 0.080 0.006", "LAK": "0.104 0.078 0.004", "HSE06": "0.109 0.083 0.008"}, "isotropic_coupling_MHz": {"r²SCAN": 2022, "LAK": 2061, "HSE06": 2104}, "principal_values_MHz": {"r²SCAN": [1968, 1971, 2126], "LAK": [2003, 2008, 2174], "HSE06": [2048, 2050, 2213]}}, {"nucleus": "¹⁷O of atom 154", "neighbours_(and_how_many_O_each_metal_has)": "Ga at 1.87 Å (4 O), Ga at 1.89 Å (4 O), Ga at 2.00 Å (4 O)", "from_the_defect_Å": 2.35, "in_the_perfect_film": "Ga at 1.87 Å (4 O), Ga at 1.90 Å (4 O), Ga at 1.94 Å (4 O)", "moved_from_there_Å": 0.33, "spin_in_s,_p_and_d": {"r²SCAN": "0.009 0.079 0.000", "LAK": "0.009 0.083 0.000", "HSE06": "0.010 0.078 0.000"}, "isotropic_coupling_MHz": {"r²SCAN": -82, "LAK": -84, "HSE06": -84}, "principal_values_MHz": {"r²SCAN": [-66, -66, -114], "LAK": [-69, -69, -115], "HSE06": [-68, -68, -115]}}, {"nucleus": "¹⁷O of atom 80", "neighbours_(and_how_many_O_each_metal_has)": "Zn at 1.92 Å (4 O), Zn at 1.96 Å (5 O), Zn at 1.97 Å (4 O), Ga at 2.21 Å (4 O)", "from_the_defect_Å": 2.95, "in_the_perfect_film": "Zn at 1.88 Å (4 O), Zn at 1.89 Å (4 O), Zn at 1.90 Å (5 O)", "moved_from_there_Å": 0.32, "spin_in_s,_p_and_d": {"r²SCAN": "0.006 0.055 0.000", "LAK": "0.006 0.058 0.000", "HSE06": "0.006 0.052 0.000"}, "isotropic_coupling_MHz": {"r²SCAN": -54.7, "LAK": -56.5, "HSE06": -53.4}, "principal_values_MHz": {"r²SCAN": [-43.8, -44.0, -76.2], "LAK": [-45.8, -45.9, -77.8], "HSE06": [-42.8, -43.0, -74.5]}}, {"nucleus": "⁶⁷Zn of atom 24", "neighbours": "O at 1.96, 1.98, 1.99 and 2.20 Å; nearest metal Zn at 2.87 Å", "from_the_defect_Å": 1.9, "in_the_perfect_film": "O at 1.94, 1.94, 1.99, 2.03 and 2.45 Å; nearest metal Zn at 2.69 Å", "moved_from_there_Å": 0.12, "spin_in_s,_p_and_d": {"r²SCAN": "0.020 0.026 0.012", "LAK": "0.019 0.026 0.013", "HSE06": "0.022 0.028 0.010"}, "isotropic_coupling_MHz": {"r²SCAN": 90, "LAK": 82, "HSE06": 94}, "principal_values_MHz": {"r²SCAN": [82, 86, 101], "LAK": [74, 78, 95], "HSE06": [87, 90, 106]}}, {"nucleus": "⁶⁹Ga of atom 11", "neighbours": "O at 1.82, 1.83, 1.87 and 1.91 Å; nearest metal Zn at 3.02 Å", "from_the_defect_Å": 5.03, "in_the_perfect_film": "O at 1.82, 1.83, 1.87 and 1.92 Å; nearest metal Zn at 3.00 Å", "moved_from_there_Å": 0.07, "spin_in_s,_p_and_d": {"r²SCAN": "0.002 0.002 0.001", "LAK": "0.002 0.002 0.001", "HSE06": "0.002 0.002 0.001"}, "isotropic_coupling_MHz": {"r²SCAN": 42.9, "LAK": 39.1, "HSE06": 37.5}, "principal_values_MHz": {"r²SCAN": [41.2, 41.3, 46.2], "LAK": [37.2, 37.3, 42.7], "HSE06": [35.8, 35.9, 40.8]}}, {"nucleus": "⁶⁷Zn of atom 65", "neighbours": "O at 1.95, 1.95, 1.97 and 2.02 Å; nearest metal Zn at 2.77 Å", "from_the_defect_Å": 4.14, "in_the_perfect_film": "O at 1.89, 1.95, 1.97 and 2.05 Å; nearest metal Zn at 2.75 Å", "moved_from_there_Å": 0.06, "spin_in_s,_p_and_d": {"r²SCAN": "0.001 0.000 0.002", "LAK": "0.001 0.000 0.002", "HSE06": "0.001 0.000 0.001"}, "isotropic_coupling_MHz": {"r²SCAN": 3.9, "LAK": 2.7, "HSE06": 3.3}, "principal_values_MHz": {"r²SCAN": [3.3, 4.0, 4.4], "LAK": [2.1, 2.8, 3.2], "HSE06": [2.8, 3.4, 3.6]}}], "ESR_pattern's_standard_deviation_mT": {"whole": {"r²SCAN": 80.8, "LAK": 82.4, "HSE06": 84.1}, "without_the_nucleus_that_adds_most": {"r²SCAN": 1.8, "LAK": 1.6, "HSE06": 1.5}}, "run_times": ["r²SCAN single point with spin, and hyperfine couplings, in VASP (155 atoms): 1,299 s on 16 vCPUs (AMD EPYC).", "LAK single point with spin, and hyperfine couplings, in VASP (155 atoms): 982 s on 16 vCPUs (Intel Xeon).", "HSE06 single point with spin, and hyperfine couplings, in VASP (155 atoms): 3,626 s on 32 vCPUs (AMD EPYC)."]}